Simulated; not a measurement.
{"formula": "TlSCN", "space_group": "Pbcm", "property": "phonon spectrum", "method": {"name": "harmonic phonons by finite displacements in r²SCAN", "program": "The DFT code for the forces and phonopy 4.13 for the interpolation, with our own scripts for the force constants and sums", "known_error": "In our tests of r²SCAN on insulators without moments, the highest optical frequency at Γ, without any longitudinal shift, was typically 1.3% from the measured one (91 crystals) and the entropy at 298 K 1.2% (62), with nine in ten within about 6 and 4%, but one soft polar mode was 30% too low."}, "notes": ["The force constants are from frozen waves at 8 distinct wavevectors, on a superlattice that is at least 13 Å across.", "The LO–TO splitting is from Born charges and ε∞ found by perturbation theory with r²SCAN.", "The optical frequencies at Γ are without the shift of the longitudinal modes.", "The sums over the modes are given whether or not the crystal survives to each temperature, and leave out anharmonicity and thermal expansion.", "An instability between the calculated wavevectors could be missed, as could a weak one to a uniform strain.", "The Debye temperature is that of a Debye spectrum with the same mean frequency, and can lie far from the usual one, which rests on the sound waves.", "The dispersion's lines are in the reciprocal axes of the conventional cell, and run from Γ up to the wave that doubles the primitive cell. A point with * is interpolated, which is least sure for the lowest branches, and can make a real mode imaginary. At ζ = 0 the longitudinal modes have their shift for that direction.", "Wavevectors q are in the reciprocal axes of the conventional cell.", "The vibrations are calculated without spin–orbit coupling, which can shift them with such heavy atoms.", "The remaining notes are on the crystal's structure and ground state.", "The gap in r²SCAN is typically 20 to 30% too narrow, by our tests.", "With spin–orbit coupling a gap in r²SCAN is usually too narrow, so it needn't be nearer the real one than the gap without."], "values": {"has_imaginary_modes": false, "highest_frequency_cm-1": 2082, "optical_frequencies_at_gamma_cm-1": [24, 24, 26, 31, 32, 40, 41, 45, 50, 60, 63, 66, 68, 73, 79, 81, 82, 84, 86, 89, 97, 116, 119, 120, 121, 122, 131, 133, 163, 477, 480, 482, 484, 486, 488, 488, 489, 784, 784, 785, 786, 2053, 2054, 2055, 2055], "highest_longitudinal_frequency_at_gamma_cm-1": 2082, "frequencies_at_zone_boundary_cm-1": {"q = (1/2, 0, 0)": [18, 21, 24, 24, 27, 28, 32, 33, 42, 49, 50, 57, 68, 69, 74, 76, 80, 82, 83, 88, 89, 92, 98, 101, 103, 109, 114, 116, 124, 129, 136, 180, 476, 480, 482, 484, 488, 488, 488, 489, 783, 786, 786, 787, 2049, 2053, 2069, 2073], "q = (0, 1/2, 0)": [20, 20, 23, 23, 32, 32, 32, 32, 46, 46, 53, 53, 66, 66, 72, 72, 79, 79, 82, 82, 88, 88, 105, 105, 111, 111, 122, 122, 128, 128, 151, 151, 479, 479, 483, 483, 487, 487, 489, 489, 784, 784, 786, 786, 2051, 2051, 2073, 2073], "q = (0, 0, 1/2)": [21, 21, 22, 22, 36, 36, 36, 36, 42, 42, 46, 46, 69, 69, 70, 70, 76, 76, 81, 81, 88, 88, 115, 115, 122, 122, 127, 127, 128, 128, 134, 134, 479, 479, 482, 482, 487, 487, 488, 488, 784, 784, 785, 785, 2053, 2053, 2055, 2055], "q = (1/2, 1/2, 0)": [22, 22, 24, 24, 26, 26, 29, 29, 39, 39, 52, 52, 59, 59, 76, 76, 78, 78, 84, 84, 91, 91, 93, 93, 114, 114, 116, 116, 136, 136, 147, 147, 479, 479, 483, 483, 487, 487, 488, 488, 784, 784, 787, 787, 2052, 2052, 2079, 2079], "q = (1/2, 1/2, 1/2)": [25, 25, 25, 25, 40, 40, 40, 40, 46, 46, 46, 46, 65, 65, 65, 65, 80, 80, 80, 80, 93, 93, 93, 93, 119, 119, 119, 119, 135, 135, 135, 135, 481, 481, 481, 481, 487, 487, 487, 487, 786, 786, 786, 786, 2064, 2064, 2064, 2064], "q = (1/2, 0, 1/2)": [26, 26, 28, 28, 32, 32, 32, 32, 43, 43, 47, 47, 54, 54, 66, 66, 84, 84, 87, 87, 94, 94, 96, 96, 112, 112, 118, 118, 130, 130, 146, 146, 479, 479, 483, 483, 488, 488, 488, 488, 784, 784, 786, 786, 2059, 2059, 2060, 2060], "q = (0, 1/2, 1/2)": [30, 30, 30, 30, 33, 33, 33, 33, 45, 45, 45, 45, 65, 65, 65, 65, 82, 82, 82, 82, 93, 93, 93, 93, 118, 118, 118, 118, 136, 136, 136, 136, 481, 481, 481, 481, 488, 488, 488, 488, 785, 785, 785, 785, 2060, 2060, 2060, 2060]}, "dispersion_cm-1": {"(ζ, 0, 0)": {"ζ = 0": [0, 0, 0, 24, 24, 27, 31, 32, 40, 41, 45, 50, 60, 63, 67, 73, 79, 81, 82, 84, 86, 89, 97, 108, 116, 120, 121, 122, 131, 133, 137, 171, 477, 480, 482, 484, 486, 488, 488, 490, 784, 784, 786, 786, 2053, 2054, 2055, 2081], "ζ = 1/4*": [14, 18, 22, 23, 24, 29, 31, 32, 37, 45, 47, 56, 62, 67, 67, 78, 79, 81, 85, 86, 90, 94, 95, 100, 108, 115, 117, 119, 127, 132, 137, 176, 476, 480, 482, 484, 487, 488, 488, 490, 783, 785, 786, 787, 2051, 2054, 2059, 2079], "ζ = 1/2": [18, 21, 24, 24, 27, 28, 32, 33, 42, 49, 50, 57, 68, 69, 74, 76, 80, 82, 83, 88, 89, 92, 98, 101, 103, 109, 114, 116, 124, 129, 136, 180, 476, 480, 482, 484, 488, 488, 488, 489, 783, 786, 786, 787, 2049, 2053, 2069, 2073]}, "(0, ζ, 0)": {"ζ = 0": [0, 0, 0, 24, 24, 27, 31, 32, 40, 41, 45, 50, 63, 67, 68, 73, 79, 81, 82, 84, 86, 89, 97, 105, 119, 120, 121, 122, 130, 133, 139, 163, 477, 480, 482, 484, 486, 488, 488, 489, 784, 785, 785, 786, 2053, 2055, 2055, 2082], "ζ = 1/4*": [14, 15, 21, 23, 25, 30, 31, 32, 40, 42, 47, 57, 58, 63, 66, 70, 77, 80, 90, 91, 92, 93, 97, 98, 111, 114, 118, 124, 129, 137, 142, 160, 478, 480, 482, 483, 486, 488, 488, 489, 783, 784, 787, 787, 2052, 2053, 2061, 2080], "ζ = 1/2": [20, 20, 23, 23, 32, 32, 32, 32, 46, 46, 53, 53, 66, 66, 72, 72, 79, 79, 82, 82, 88, 88, 105, 105, 111, 111, 122, 122, 128, 128, 151, 151, 479, 479, 483, 483, 487, 487, 489, 489, 784, 784, 786, 786, 2051, 2051, 2073, 2073]}, "(0, 0, ζ)": {"ζ = 0": [0, 0, 0, 24, 24, 27, 31, 32, 40, 41, 45, 60, 63, 67, 68, 73, 79, 81, 82, 84, 86, 87, 97, 116, 119, 120, 121, 122, 130, 131, 133, 163, 477, 480, 482, 484, 486, 488, 488, 489, 784, 784, 785, 786, 2053, 2054, 2055, 2055], "ζ = 1/4*": [14, 14, 23, 24, 25, 30, 33, 33, 39, 40, 47, 60, 61, 63, 72, 77, 77, 79, 80, 83, 85, 93, 99, 115, 119, 120, 122, 124, 130, 132, 135, 153, 478, 481, 481, 483, 486, 488, 488, 489, 784, 784, 785, 785, 2053, 2054, 2055, 2055], "ζ = 1/2": [21, 21, 22, 22, 36, 36, 36, 36, 42, 42, 46, 46, 69, 69, 70, 70, 76, 76, 81, 81, 88, 88, 115, 115, 122, 122, 127, 127, 128, 128, 134, 134, 479, 479, 482, 482, 487, 487, 488, 488, 784, 784, 785, 785, 2053, 2053, 2055, 2055]}}, "density_of_states": {"bin_width_cm-1": 200, "percent_of_modes": [67, 0, 17, 8, 0, 0, 0, 0, 0, 0, 8]}, "mean_frequency_cm-1": 368, "mean_frequency_by_element_cm-1": {"Tl": 37, "C": 731, "N": 489, "S": 214}, "debye_temperature_of_the_mean_frequency_K": 706, "widest_gap_cm-1": 1260, "branch_groups": [{"branches": 32, "range_cm-1": [0, 180], "kinetic_energy_percent": {"Tl": 37, "S": 31, "N": 23}}, {"branches": 8, "range_cm-1": [476, 490], "kinetic_energy_percent": {"C": 74, "N": 21}}, {"branches": 4, "range_cm-1": [782, 789], "kinetic_energy_percent": {"S": 43, "N": 38, "C": 19}}, {"branches": 4, "range_cm-1": [2049, 2082], "kinetic_energy_percent": {"C": 61, "N": 38}}], "zero_point_energy_meV_per_atom": 68.4, "vibrational_free_energy_meV_per_atom": {"50 K": 66, "100 K": 59, "200 K": 32, "298 K": -3, "600 K": -147, "1000 K": -392}, "vibrational_entropy_J_per_K_mol_atoms": {"50 K": 9.9, "100 K": 19.1, "200 K": 30.5, "298 K": 38.1, "600 K": 52.8, "1000 K": 64.5}, "isochoric_heat_capacity_J_per_K_mol_atoms": {"50 K": 11.3, "100 K": 15.0, "200 K": 18.0, "298 K": 19.8, "600 K": 22.2, "1000 K": 23.5}, "isochoric_specific_heat_at_298_K_J_per_g_K": 0.302, "mean_on_site_force_constant_N_per_m": {"Tl": 21, "C": 724, "N": 545, "S": 211}, "rms_displacement_along_one_axis_at_298_K_Å": {"Tl": 0.204, "C": 0.181, "N": 0.232, "S": 0.183}, "rms_displacement_along_one_axis_at_0_K_Å": {"Tl": 0.051, "C": 0.077, "N": 0.095, "S": 0.071}, "rms_displacement_by_axis_at_298_K_Å": {"Tl": {"a": 0.21, "b": 0.215, "c": 0.185}, "C": {"a": 0.163, "b": 0.165, "c": 0.209}, "N": {"a": 0.188, "b": 0.197, "c": 0.295}, "S": {"a": 0.174, "b": 0.164, "c": 0.208}}}, "measured": ["Measured: standard entropy 163 J/(mol K) (298 K)."], "structure": {"cell": {"a": 6.81, "b": 6.78, "c": 7.526}, "sites": [["Tl", "4c", 0.2083, 0.25, 0], ["C", "4d", 0.2382, 0.7193, 0.25], ["N", "4d", 0.118, 0.5937, 0.25], ["S", "4d", 0.4032, 0.8936, 0.25]], "relaxed_in": "r²SCAN", "starting_structure": "a calculated one from the Materials Cloud three-dimensional crystals database, as copied in the data set Massive Atomic Diversity"}, "ground_state": {"method": "r²SCAN", "program": "dft", "energy_above_hull_meV_per_atom": 165, "magnetic_order": "none"}, "notes_on_the_results": {"notes": ["The zone's boundary is listed only where a wave doubles the cell. The softest mode there has 95% of its kinetic energy on Tl, and moves the atoms mostly along c. Tl moves furthest."]}, "run_times": {"this_property": ["r²SCAN single point (16 atoms, 64 k-points): 17 s on 4 vCPUs (AMD EPYC).", "r²SCAN single point, 64 runs: from 8 s (16 atoms, 64 k-points) to 26 s (32 atoms, 32 k-points) on 16 vCPUs (AMD EPYC), summing to 18 min.", "r²SCAN DFPT permittivity and Born charges with their ground state (16 atoms, 48 k-points, further k-points of its own for the field's response): 20 s on 16 vCPUs (AMD EPYC).", "phonopy, phonon spectrum and thermal properties from given force constants (16 atoms): 3 s on 4 vCPUs (AMD EPYC).", "phonopy, phonon density of states from given force constants (16 atoms): 2 s on 4 vCPUs (AMD EPYC).", "phonopy, phonon dispersion from given force constants (16 atoms): 2 s on 4 vCPUs (AMD EPYC).", "Together these used 4.9 vCPU-hours."]}}